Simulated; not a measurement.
{"formula": "RbK2MnH6", "space_group": "Fm-3m", "property": "relaxed structure and formation energy", "method": {"name": "r²SCAN", "program": "dft", "known_error": "On compounds other than oxides and halides in our tests, it missed measured formation enthalpies by 0.06 eV per atom and volumes by 1.6% on average. Its competing phases and elements may have used any of our builds. Put on one zero, their energies agreed within 0.13 meV per atom in nine of ten, but about one magnetic run in fifty ended in another state."}, "notes": ["A learned potential took the relaxation's first steps, and DFT finished it. No distortion of lower symmetry was looked for, except any that an order of spins or orbitals brings, so the crystal may be unstable against one.", "The hull is built from a list of measured and predicted phases of these elements, in the same method. Most of those were relaxed by a learned potential and then loosely by DFT, which in a few left the potential's cell as it was.", "In our tests the cohesive energies of 22 transition metals missed by 0.4 eV per atom on average, and a compound carries its elements' errors in proportion.", "The formation energy leaves out zero-point energy, which matters with so much hydrogen.", "The formation energy is relative to bcc Rb, bcc K, antiferromagnetic δ-Mn (lower in r²SCAN than its usual form) and H₂ molecules.", "Our list of phases has no other structure of this formula, so none was compared.", "Its gap is called direct or indirect in the zone of the magnetic cell, which is twice as large as the crystal's primitive cell and folds its bands.", "r²SCAN can choose the wrong magnetic order, or give one to a crystal that really has none."], "caution": "Some of these results are doubtful; see the notes after them.", "structure": {"cell": {"a": 8.527}, "sites": [["Rb", "4a", 0, 0, 0], ["K", "8c", 0.25, 0.25, 0.25], ["Mn", "4b", 0.5, 0.5, 0.5], ["H", "24e", 0.3058, 0, 0]], "relaxed_in": "r²SCAN", "before_relaxation": {"source": "a calculated one from the Alexandria database", "space_group": "Fm-3m", "cell": {"a": 8.525}, "sites": [["Rb", "4a", 0, 0, 0], ["K", "8c", 0.25, 0.25, 0.25], ["Mn", "4b", 0.5, 0.5, 0.5], ["H", "24e", 0.3052, 0, 0]]}}, "values": {"formation_energy_eV_per_atom": -0.198, "energy_above_hull_meV_per_atom": 35, "cohesive_energy_eV_per_atom": 2.17, "band_gap_eV": 0.61, "gap_is_direct": true, "least_direct_gap_eV": 0.61, "density_g_per_cm3": 2.41, "volume_Å3_per_atom": 15.5, "magnetic_order": "antiferromagnetic", "kind_of_order_is_decided_in_this_method": false, "net_moment_μB_per_formula_unit": 0.0, "dimensions_of_bonding": 3, "is_polar": false, "nearest_neighbours_Å": {"Mn–H": 1.66, "Rb–H": 2.61, "K–H": 3.05}, "neighbours": {"Rb": "6 H at 2.61 Å [RbH₆ octahedron]", "K": "12 H at 3.05 Å [distorted KH₁₂ cuboctahedron]", "Mn": "6 H at 1.66 Å [MnH₆ octahedron]", "H": "1 Mn at 1.66 Å, 1 Rb at 2.61 Å and 4 K at 3.05 Å"}, "shortest_distances_of_other_pairs_Å": {"Rb–K": 3.69, "K–Mn": 3.69}, "lowest_mixture_of_other_formulas": [{"formula": "K2MnH6", "space_group": "Fm-3m", "share_of_atoms": 0.45, "formation_energy_eV_per_atom": -0.215, "structure_is_from": "Alexandria"}, {"formula": "Rb3MnH5", "space_group": "I4/mcm", "share_of_atoms": 0.3, "formation_energy_eV_per_atom": -0.236, "structure_is_from": "the Materials Project"}, {"formula": "K3MnH5", "space_group": "I4/mcm", "share_of_atoms": 0.15, "formation_energy_eV_per_atom": -0.242, "structure_is_from": "the Materials Project"}, {"formula": "KH", "space_group": "Fm-3m", "share_of_atoms": 0.1, "formation_energy_eV_per_atom": -0.292, "structure_is_from": "the Materials Project"}], "energy_above_that_mixture_meV_per_atom": 35}, "notes_on_the_results": {"notes": ["The magnetic order is undecided, since the lowest states are too close to rank with confidence.", "The gap depends on the order: in r²SCAN and on the same k-points, another state, with a net moment of 2.0 μB per formula unit, has a gap that is 0.29 eV narrower.", "In its magnetic order, a distortion strains the crystal by up to 0.4% and shifts atoms by up to 0.01 Å, which is averaged out in the structure that is given.", "Without a U, the gap in r²SCAN of a compound with moments on an open d shell can be several times too narrow."]}, "run_times": {"relaxation_and_ground_state": ["The learned potential PET-OMat, first guess at the structure, which DFT may not use (10 atoms): 13 s on 4 vCPUs (AMD EPYC).", "r²SCAN single point, 5 runs (spin-polarised): from 10 s (10 atoms, 4×4×4 k-mesh) to 49 s (20 atoms, 108 k-points, light settings) on 4 vCPUs (Intel Xeon), summing to 1.8 min.", "r²SCAN single point (20 atoms, 108 k-points, spin-polarised, light settings): 18 s on 16 vCPUs (Intel Xeon).", "r²SCAN relaxation (10 atoms, 6×6×6 k-mesh, spin-polarised, 3 steps): 13 s on 16 vCPUs (Intel Xeon).", "r²SCAN single point, 5 runs: from 8 s (10 atoms, 6×6×6 k-mesh, light settings) to 40 s (20 atoms, 108 k-points, spin-polarised) on 4 vCPUs (Intel Xeon), summing to 2.0 min.", "r²SCAN single point, 2 runs (20 atoms, 108 k-points, spin-polarised, light settings): 8 to 10 s each on 16 vCPUs (Intel Xeon).", "r²SCAN relaxation (20 atoms, 64 k-points, spin-polarised, 4 steps): 17 s on 16 vCPUs (Intel Xeon).", "r²SCAN single point with band energies, 3 runs (20 atoms, 108 k-points, spin-polarised): from 9 s (bands at 7 k-points) to 16 s (bands at 67 k-points) on 16 vCPUs (Intel Xeon), summing to 37 s.", "Together these used 44 vCPU-minutes."]}}